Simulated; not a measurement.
{"property": "formation energy and charge levels of a defect in a 2D semiconductor or insulator", "host": "monolayer InSe (GaSe type)", "formula": "InSe", "defect": "S on a site of Se beside a vacancy on a site of Se in the same plane of atoms", "symbol": "S_Se–v_Se", "series": ["Atoms on a site of Se, beside a vacancy on a site of Se in the same plane of atoms, in monolayer InSe, with what is put in changing", "Monolayers with S on the site of an anion beside a vacancy on the site of an anion in the same plane of atoms, with the host changing"], "method": "Plane-wave PAW DFT in our DFT code, on a free-standing monolayer that repeats only in its plane, with no symmetry and no vibrations. r²SCAN+rVV10 made 69 rough relaxations in a cell of 36 sites at one k-point, from different sites, remade bonds, random moves and net spins, and from the lowest neutral shapes among 120 relaxations in a learned potential. The search had no starts from the learned potential PET-MAD. In 3,051 other cases its starts gave a neutral form over 0.1 eV (4% of a typical gap) below the other first starts' in 1.0%, and such a form of another defect in 2.4%. That test covered only neutral states. r²SCAN+rVV10 relaxed the lowest few at each charge in the main cell of 144 sites at Γ, and HSE06, which has no dispersion here, relaxed the lowest few of those, and each charge's shape at the next. r²SCAN+rVV10 also tried HSE06's lowest. rev-vdW-DF2 relaxed only r²SCAN+rVV10's lowest, or failing that HSE06's. Each of these three functionals has its own lattice, which is held. Forces were brought under 0.025 eV/Å. The charges from −2 to +2 were tried. The screened hybrid is a single point on HSE06's structure. It is r²SCAN with a share of exact exchange that follows the sheet's calculated screening, from 14% at short range to 100% at long range. Spin–orbit coupling is only in the values that name it, which are single points with any moment along the normal. Each listed charge's lowest state in the main cell was tested by our DFT code's search for lower electronic states. A charged cell is corrected to a lone defect by our own form of the dielectric-slab correction (after Komsa and others, Phys. Rev. X 4, 031044), with r²SCAN+rVV10's static polarisabilities and the far atoms' potentials.", "lab_check_and_known_error": "This kind missed its lab check for levels, sites and ionisation energies, and passed it for the type of doping. The levels were measured by tunnelling in Mo and W dichalcogenides on substrates, while these sheets are free, and are themselves uncertain by 0.1 to 0.35 eV. With spin–orbit shifts added, HSE06's one-electron levels missed 21 measured depths by 0.30 eV on average (14% of the gap, against a mark of 10%), mostly by being shallower, and ordered 87% of clearly different pairs rightly. Its charge transition levels missed 12 by 0.29 eV (15%), the screened hybrid's by 0.27 (14%), and both ordered only 55% rightly. HSE06 had the measured type of doping in 24 of 26 cases, and the site, shape or spin in 10 of 14, some of them measured on thicker crystals, and two hosts' ionisation energies missed by 3% on average. Before doubtful measurements were set aside those were 25 of 29, 10 of 15 and, for three hosts, 6%. No formation energy was checked against a measurement. In r²SCAN+rVV10, and mostly in Mo and W dichalcogenides, a cell about twice as large moved formation energies and levels by 0.02 eV on average (under 1% of the mean energy or gap), though a shallow carrier's can move by 0.2. In that functional VASP repeated 49 formation energies to 0.02 eV on average (0.7% of their mean size), and 99 levels to under 0.01 eV (0.3% of the gap). In 59 cases from across this kind, a search with three times the starts found an HSE06 state that was over 0.1 eV lower (4% of a typical gap) at 10 of 195 charges, by up to 0.85 eV, though at none in a Mo or W dichalcogenide.", "definitions": "A defect counts as named while its guests stay near their sites and no other atom leaves its own by most of a bond. Other defects of the same atoms, such as swaps, weren't searched in full. Charge transition levels are thermodynamic, between the lowest shapes and spins found at each charge, and include the weakly screened energy of charging a sheet in vacuum. Of the band gaps, only the screened hybrid's and G₀W₀'s have that energy too, so a level just beyond another method's edge (a negative depth) can be inside a free sheet's gap. The screened hybrid's depths can be a few tenths of an eV too large, as its gap is mostly wider than G₀W₀'s and lacks spin–orbit coupling. A substrate or a dielectric would narrow the gap, and make donors and acceptors shallower. A carrier spreads over the cell if its mean weight on the outer half of the atoms is over 60% of that on all. A charge that is only such a carrier isn't counted, and a method that doesn't hold a charge has no value for its levels. A defect that is positive at mid-gap acts as a donor, and one that is negative as an acceptor, while a neutral one may still be a deep trap. There two charges are given where a level lies within 0.1 eV, and a neutral defect's spread carrier counts as given up. The screening length is 2π times the in-plane polarisability. One-electron levels are Kohn–Sham eigenvalues above that method's valence band, aligned by the far atoms with no charge correction. They're among the ten bands on either side of the last filled one, less those that spread over the cell. Without spin or spin–orbit coupling each holds two electrons. HSE06's solid reservoirs have r²SCAN+rVV10's cells, which are scaled to its own minimum unless they hold layers, chains or molecules. In a limit that is rich in one of the host's elements, the monolayer sets the other's, and no further compound is considered. A method in which the monolayer is unstable against its elements has no such limits. Heights count from the bent sheet, and nearest atoms are in Å from the defect's middle, with z along the normal. Moments are Hirshfeld's. A small v is a vacancy.", "notes": ["In HSE06 the charge +2 is stable over less than 0.15 eV, which is within the method's error.", "In HSE06 the charge -1 is stable over less than 0.15 eV, which is within the method's error."], "host_values": {"lattice_constants_Å": {"HSE06": [4.039], "r²SCAN+rVV10": [4.007], "rev-vdW-DF2": [4.049]}, "bonds_in_HSE06_Å": {"In–Se": [2.65], "In–In": [2.8]}, "band_gap_eV": {"HSE06": 2.27, "screened hybrid": 3.18, "r²SCAN+rVV10": 2.07, "rev-vdW-DF2": 1.46, "r²SCAN+rVV10 with spin–orbit coupling": 2.05, "G₀W₀ from r²SCAN, on HSE06's structure": 3.02}, "valence_band_from_the_vacuum_eV": {"HSE06": -6.43, "screened hybrid": -6.95, "r²SCAN+rVV10": -6.27, "rev-vdW-DF2": -6.16, "r²SCAN+rVV10 with spin–orbit coupling": -6.24}, "static_screening_length_in_r²SCAN+rVV10_Å": 40.1, "carriers_trapped_by_the_perfect_sheet": {"about": "In the same cells and methods, the sheet with no defect was searched for a pair of holes or of electrons that traps itself, from joined atoms and broken bonds, and in HSE06 for a single carrier, from a few distortions. A positive depth means that they are lower trapped than in the band, and a negative one that the state is metastable. No barrier to trapping was calculated, and none of this was checked against a measurement.", "states": [{"carriers": "a hole", "structure_in_HSE06": "No bond is made or broken. The largest moment is 0.09 μB, on Se.", "transition": "(+1/0)", "above_the_valence_band_eV": {"HSE06": -0.24, "screened hybrid": 0.2}}, {"carriers": "two holes", "structure_in_HSE06": "One In lies 1.09 Å outwards from a site of In, with 3 Se at 2.52 Å. One In lies 1.09 Å outwards from a site of In, with 3 Se at 2.52 Å. Those two sites are 2.80 Å apart, one above the other.", "transition": "(+2/0)", "above_the_valence_band_eV": {"HSE06": -0.41, "screened hybrid": -0.05, "r²SCAN+rVV10": -0.74}}]}, "formation_energy_eV_per_formula_unit": {"HSE06": -1.29, "r²SCAN+rVV10": -1.2, "rev-vdW-DF2": -0.89}}, "formation_energy_when_neutral_eV": {"from α-S and solid Se (P3_121)": {"HSE06": 2.54, "r²SCAN+rVV10": 2.37, "rev-vdW-DF2": 1.94}, "on the two limits": "They are lower bounds, since a guest's own compounds with the host's elements may form first, which can raise them by several eV.", "In-rich, with S from α-S": {"HSE06": -0.04, "r²SCAN+rVV10": -0.03, "rev-vdW-DF2": 0.16}, "Se-rich, with S from α-S": {"HSE06": 2.54, "r²SCAN+rVV10": 2.37, "rev-vdW-DF2": 1.94}}, "energy_to_part_it_into_its_two_neutral_defects_eV": {"HSE06": -0.03, "r²SCAN+rVV10": -0.03, "rev-vdW-DF2": -0.03}, "charge_with_the_Fermi_level_at_mid_gap": {"HSE06": "0", "screened hybrid": "0", "r²SCAN+rVV10": "0", "rev-vdW-DF2": "0"}, "charges_stable_within_the_gap": {"HSE06": [2, 1, 0, -1], "screened hybrid": [2, 1, 0, -1]}, "charge_transition_levels": [{"transition": "(+2/+1)", "from_the_vacuum_eV": {"HSE06": -6.33, "screened hybrid": -6.44, "r²SCAN+rVV10": -6.55, "rev-vdW-DF2": -6.54, "r²SCAN+rVV10 with spin–orbit coupling": -6.54}, "above_the_valence_band_eV": {"HSE06": 0.11, "screened hybrid": 0.5, "r²SCAN+rVV10": -0.28, "rev-vdW-DF2": -0.38, "r²SCAN+rVV10 with spin–orbit coupling": -0.3}, "below_the_conduction_band_eV": {"HSE06": 2.16, "screened hybrid": 2.68, "r²SCAN+rVV10": 2.35, "rev-vdW-DF2": 1.84, "r²SCAN+rVV10 with spin–orbit coupling": 2.35}}, {"transition": "(+1/0)", "from_the_vacuum_eV": {"HSE06": -6.05, "screened hybrid": -6.12, "r²SCAN+rVV10": -6.16, "rev-vdW-DF2": -6.13, "r²SCAN+rVV10 with spin–orbit coupling": -6.15}, "above_the_valence_band_eV": {"HSE06": 0.38, "screened hybrid": 0.83, "r²SCAN+rVV10": 0.11, "rev-vdW-DF2": 0.02, "r²SCAN+rVV10 with spin–orbit coupling": 0.09}, "below_the_conduction_band_eV": {"HSE06": 1.88, "screened hybrid": 2.35, "r²SCAN+rVV10": 1.96, "rev-vdW-DF2": 1.44, "r²SCAN+rVV10 with spin–orbit coupling": 1.96}}, {"transition": "(0/-1)", "from_the_vacuum_eV": {"HSE06": -4.29, "screened hybrid": -4.4, "r²SCAN+rVV10": -4.28, "rev-vdW-DF2": -4.45, "r²SCAN+rVV10 with spin–orbit coupling": -4.28}, "above_the_valence_band_eV": {"HSE06": 2.14, "screened hybrid": 2.54, "r²SCAN+rVV10": 1.99, "rev-vdW-DF2": 1.71, "r²SCAN+rVV10 with spin–orbit coupling": 1.96}, "below_the_conduction_band_eV": {"HSE06": 0.13, "screened hybrid": 0.64, "r²SCAN+rVV10": 0.08, "rev-vdW-DF2": -0.25, "r²SCAN+rVV10 with spin–orbit coupling": 0.08}}, {"transition": "(-1/-2)", "from_the_vacuum_eV": {"HSE06": -3.6, "screened hybrid": -3.64, "r²SCAN+rVV10": -3.64, "rev-vdW-DF2": -3.79, "r²SCAN+rVV10 with spin–orbit coupling": -3.64}, "above_the_valence_band_eV": {"HSE06": 2.84, "screened hybrid": 3.31, "r²SCAN+rVV10": 2.63, "rev-vdW-DF2": 2.37, "r²SCAN+rVV10 with spin–orbit coupling": 2.6}, "below_the_conduction_band_eV": {"HSE06": -0.57, "screened hybrid": -0.13, "r²SCAN+rVV10": -0.56, "rev-vdW-DF2": -0.91, "r²SCAN+rVV10 with spin–orbit coupling": -0.56}}], "agreement_of_the_methods": "HSE06, r²SCAN+rVV10 and rev-vdW-DF2 agree on the sign of the formation energy from the elements, and span 0.60 eV, or 24% of the largest. HSE06, screened hybrid, r²SCAN+rVV10 and rev-vdW-DF2 agree on its charge at mid-gap. From the vacuum, the 4 functionals' (+2/+1) levels span 0.22 eV, or 10% of HSE06's gap. From the vacuum, the 4 functionals' (+1/0) levels span 0.11 eV, or 5% of HSE06's gap. From the vacuum, the 4 functionals' (0/-1) levels span 0.17 eV, or 7% of HSE06's gap. From the vacuum, the 4 functionals' (-1/-2) levels span 0.19 eV, or 8% of HSE06's gap.", "states": [{"charge": 2, "method": "HSE06", "net_spin_μB": 0, "structure": "One S lies 0.14 Å inwards from a site of Se, with 3 In at 2.47, 2.56 and 2.59 Å. A site of Se is empty, and around it In–In is 4.89 (×2) and 4.94 Å, against 4.04 Å in the perfect sheet. The two sites are 4.04 Å apart, in one plane of atoms.", "Bader_charges_e": ["S -0.91"], "one_electron_levels_in_the_gap_eV": {"HSE06": ["1.55: empty, 75% on In, 23% on Se"], "r²SCAN+rVV10 with spin–orbit coupling": ["1.10 (×2): empty", "1.90 (×2): empty", "1.96 (×2): empty", "2.00 (×2): empty"]}, "charge_correction_eV": 2.67, "nearest_atoms": ["S 1.01 -1.76 2.42", "In -0.97 -1.09 1.11", "In 3.01 -0.61 1.31", "In 1.04 -4.13 1.35", "In 1.43 3.17 1.13", "In -3.46 3.18 1.14", "Se -2.97 -1.72 2.61", "Se 2.98 1.73 2.61", "Se 5.00 -1.73 2.62", "Se -0.99 -5.22 2.63", "Se 1.00 5.23 2.62", "Se -5.02 1.76 2.63", "Se 3.03 -5.23 2.64", "Se -3.02 5.25 2.62"]}, {"charge": 1, "method": "HSE06", "net_spin_μB": 1, "structure": "One S lies 0.19 Å inwards and 0.08 Å sideways from a site of Se, with 3 In at 2.51, 2.54 and 2.57 Å. A site of Se is empty, and around it In–In is 3.92 (×2) and 4.09 Å, against 4.04 Å in the perfect sheet. The two sites are 4.04 Å apart, in one plane of atoms. The sheet bends by 0.2 Å across the cell.", "largest_moments_μB": ["In 0.20", "In 0.16", "In 0.16", "In 0.06"], "Bader_charges_e": ["S -0.92"], "one_electron_levels_in_the_gap_eV": {"HSE06": ["0.46: up, filled, 66% on In, 33% on Se", "2.11: up, empty, 67% on In, 29% on Se", "2.20: up, empty, 65% on In, 35% on Se", "1.15: down, empty, 69% on In, 30% on Se"], "r²SCAN+rVV10 with spin–orbit coupling": ["0.22: filled", "0.66: empty", "1.73: empty", "1.88 (×2): empty", "2.02: empty"]}, "charge_correction_eV": 0.68, "nearest_atoms": ["S 0.98 -1.72 2.35", "In -0.92 -0.63 1.13", "In 3.03 -0.64 1.30", "In 1.03 -4.08 1.33", "In 0.93 2.82 1.18", "In -2.98 2.90 1.15", "Se -2.89 -1.68 2.53", "Se 2.90 1.70 2.53", "Se 0.98 5.09 2.53", "Se -4.89 1.74 2.54", "Se -2.96 5.13 2.55", "Se 5.02 -1.77 2.61", "Se 3.03 -5.23 2.62", "Se -0.97 -5.23 2.62"]}, {"charge": 0, "method": "HSE06", "net_spin_μB": 0, "structure": "One S lies 0.22 Å inwards and 0.16 Å sideways from a site of Se, with 3 In at 2.53, 2.55 and 2.57 Å. A site of Se is empty, and around it In–In is 3.35, 3.39 and 3.49 Å, against 4.04 Å in the perfect sheet. The two sites are 4.03 Å apart, in one plane of atoms. The sheet bends by 0.1 Å across the cell.", "Bader_charges_e": ["S -0.93"], "one_electron_levels_in_the_gap_eV": {"HSE06": ["0.01 (×2): filled, 65% on Se, 33% on In", "0.41: filled, 58% on In, 40% on Se", "2.19: empty, 65% on In, 31% on Se"], "r²SCAN+rVV10 with spin–orbit coupling": ["0.31 (×2): filled", "1.85 (×2): empty", "1.98 (×2): empty"]}, "nearest_atoms": ["S 0.96 -1.68 2.33", "In 0.70 2.64 1.25", "In -2.66 2.68 1.25", "In -0.92 -0.34 1.22", "In 3.02 -0.66 1.29", "In 1.02 -4.03 1.33", "Se -2.84 -1.67 2.52", "Se 2.86 1.67 2.52", "Se -4.81 1.70 2.53", "Se 0.97 5.00 2.52", "Se -2.91 5.03 2.53", "Se 3.03 -5.23 2.60", "Se 5.02 -1.79 2.61", "Se -0.95 -5.24 2.62"]}, {"charge": -1, "method": "HSE06", "net_spin_μB": 1, "structure": "One S lies 0.15 Å inwards and 0.05 Å sideways from a site of Se, with 3 In at 2.51 (×2) and 2.58 Å. A site of Se is empty, and around it In–In is 3.08, 3.12 and 3.79 Å, against 4.04 Å in the perfect sheet. The two sites are 4.04 Å apart, in one plane of atoms. Of the host's atoms, these have drawn together: In–In from 4.04 to 3.08 Å and In–In from 4.04 to 3.12 Å.", "largest_moments_μB": ["In 0.20", "In 0.17", "In 0.09", "In 0.08", "In 0.07"], "Bader_charges_e": ["S -0.94"], "one_electron_levels_in_the_gap_eV": {"HSE06": ["0.06: up, filled, 64% on Se, 34% on In", "0.12: up, filled, 65% on Se, 34% on In", "0.46: up, filled, 55% on In, 44% on Se", "1.52: up, filled, 65% on In, 31% on Se", "0.07: down, filled, 63% on Se, 34% on In", "0.15: down, filled, 65% on Se, 35% on In", "0.60: down, filled, 59% on In, 40% on Se", "2.18: down, empty, 66% on In, 31% on Se"], "r²SCAN+rVV10 with spin–orbit coupling": ["0.07 (×2): filled", "0.13 (×2): filled", "0.43: filled", "0.51: filled", "1.45: filled", "1.92: empty"]}, "charge_correction_eV": 0.67, "nearest_atoms": ["S 1.03 -1.77 2.43", "In 0.38 2.58 1.38", "In -2.67 2.98 1.34", "In -0.78 -0.31 1.31", "In 1.01 -4.02 1.31", "In 2.97 -0.58 1.35", "Se 2.77 1.73 2.57", "Se -4.84 1.83 2.54", "Se 0.88 5.08 2.58", "Se -2.86 -1.58 2.53", "Se -0.99 -5.19 2.60", "Se 3.01 -5.21 2.60", "Se 5.01 -1.73 2.63", "Se -3.06 5.30 2.63"], "next_states_found": [{"higher_by_eV": {"HSE06": 0.06}, "net_spin_μB": 1, "structure": "One S lies 0.22 Å inwards and 0.19 Å sideways from a site of Se, with 3 In at 2.52 (×2) and 2.62 Å. A site of Se is empty, and around it In–In is 3.05, 3.20 and 3.75 Å, against 4.04 Å in the perfect sheet. The two sites are 4.04 Å apart, in one plane of atoms. Of the host's atoms, these have drawn together: In–In from 4.04 to 3.05 Å and In–In from 4.04 to 3.20 Å."}]}, {"charge": -2, "method": "HSE06", "net_spin_μB": 0, "structure": "One S lies 0.10 Å inwards and 0.18 Å sideways from a site of Se, with 3 In at 2.48, 2.52 and 2.59 Å. A site of Se is empty, and around it In–In is 2.92 (×2) and 3.95 Å, against 4.04 Å in the perfect sheet. The two sites are 4.03 Å apart, in one plane of atoms. Of the host's atoms, these have drawn together: In–In from 4.04 to 2.92 Å and In–In from 4.04 to 2.93 Å.", "Bader_charges_e": ["S -0.95"], "one_electron_levels_in_the_gap_eV": {"HSE06": ["0.15: filled, 63% on Se, 34% on In", "0.29: filled, 62% on Se, 37% on In", "0.68: filled, 56% on In, 43% on Se", "1.61: filled, 65% on In, 32% on Se"], "r²SCAN+rVV10 with spin–orbit coupling": ["0.00 (×2): filled", "0.16 (×2): filled", "0.29 (×2): filled", "0.65 (×2): filled", "1.56 (×2): filled"]}, "charge_correction_eV": 2.69, "nearest_atoms": ["S 1.06 -1.82 2.50", "In 0.18 2.51 1.47", "In -2.67 3.14 1.44", "In -0.70 -0.28 1.41", "In 1.00 -3.99 1.30", "In 2.93 -0.52 1.41", "Se 2.75 1.78 2.64", "Se -4.88 1.90 2.55", "Se -2.88 -1.54 2.54", "Se 0.85 5.16 2.66", "Se 2.99 -5.20 2.60", "Se -1.03 -5.14 2.57", "Se 5.00 -1.70 2.65"], "next_states_found": [{"higher_by_eV": {"HSE06": 0.09}, "net_spin_μB": 0, "structure": "One S lies 0.20 Å inwards and 0.21 Å sideways from a site of Se, with 3 In at 2.52 (×2) and 2.66 Å. A site of Se is empty, and around it In–In is 2.91, 2.95 and 3.92 Å, against 4.04 Å in the perfect sheet. The two sites are 4.04 Å apart, in one plane of atoms. Of the host's atoms, these have drawn together: In–In from 4.04 to 2.91 Å and In–In from 4.04 to 2.95 Å."}]}], "run_times": ["r²SCAN+rVV10 single point in our DFT code (36 atoms): 12 s on 4 vCPUs (AMD EPYC).", "r²SCAN+rVV10 rough relaxations of the search, up to eight in turn, in our DFT code, 16 runs (35 atoms): 62 to 932 s each on 4 vCPUs (AMD EPYC 9755).", "relaxations with a learned potential, and not DFT (35 atoms): 2 s on one shared H100.", "r²SCAN+rVV10 single point in our DFT code, 7 runs (143 to 144 atoms): 79 to 359 s each on 16 vCPUs (AMD EPYC, AMD EPYC 9755).", "r²SCAN+rVV10 relaxation in our DFT code, 10 runs (143 atoms): 244 to 1,040 s each on 16 vCPUs (AMD EPYC 9755).", "HSE06 single point in our DFT code (144 atoms): 15 s on one H200.", "HSE06 relaxation in our DFT code, 16 runs (143 atoms): 16 to 64 s each on one H100.", "HSE06 search for a lower electronic state in our DFT code, 5 runs (143 atoms): 46 to 67 s each on one H100.", "r²SCAN+rVV10 search for a lower electronic state in our DFT code, 5 runs (143 atoms): 524 to 983 s each on 16 vCPUs (AMD EPYC 9755).", "screened hybrid single point in our DFT code (144 atoms): 53 s on one H200.", "screened hybrid single point with a search for a lower electronic state in our DFT code, 5 runs (143 atoms): 79 to 174 s each on one H100.", "rev-vdW-DF2 single point in our DFT code (144 atoms): 48 s on 16 vCPUs (AMD EPYC).", "rev-vdW-DF2 relaxation with a search for a lower electronic state in our DFT code, 5 runs (143 atoms): 237 to 1,040 s each on 16 vCPUs (AMD EPYC 9755).", "r²SCAN+rVV10 spin–orbit single point in our DFT code (144 atoms): 18 s on one H200.", "r²SCAN+rVV10 spin–orbit single point with a search for a lower electronic state in our DFT code, 5 runs (143 atoms): 18 to 57 s each on one H100."]}